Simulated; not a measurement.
{"formula": "CaMg6NiO8", "space_group": "P4/mmm", "property": "orbital make-up of the electronic states", "method": {"name": "r²SCAN+U (U = 2.4 eV on Ni), with Löwdin's projections of the states", "program": "our DFT code", "known_error": "In our tests on eleven compounds of Cr to Ni, VASP's U, which acts on other orbitals than our DFT code's, gave the d states 1 to 9 points more of the valence edge, in one made the lowest empty state another band's, and moved the d states' centre up by up to 0.4 eV and the anion's p down by up to 0.6 in the five where those were compared, while another choice of orbitals often changes a share by 10 to 60% of itself."}, "notes": ["Our DFT code projects the states on free atoms' orbitals, made orthogonal by Löwdin's method, and our own script averages over energy, so counts and shares are approximate.", "A shell's centre is the mean energy of the middle 80% of its filled states, over all its element's atoms, and its marks are the means around their 10% and 90% points. Its count includes its share of the bonds, so a formally empty shell has one too.", "What a shell has below the lowest energy that is counted, as in the 2s bands of N, O and F, is left out, so its count can be short.", "Energies are from the valence-band top, and states are counted down to −12 eV. A shell may have gaps between its marks, so its centre is a mean and needn't be a level. Weight in a distant band can pull a mark far out, and the centre too.", "The U lowers the filled states of the shell that it acts on and raises the empty ones, so these figures depend on its size.", "The shares of the highest filled and the lowest empty state are means over any states that are degenerate with them. Those within 0.3 eV can differ, since a flatter band nearby can outweigh that state.", "The rest of the states lies in shells that aren't named, such as most elements' outer s, or in no orbital, as between the atoms. Most metals' empty p shells aren't projected on, so their neighbours' counts and shares take in part of that weight.", "The empty d shell of Ca is projected on for the shares, and not for the counts.", "The d shell of Ca is wide enough to take in part of the neighbours' states, so its weight in the filled states can be too high.", "The remaining notes are on the crystal's structure and ground state.", "In our tests on oxides of divalent Mn or Ni, the gap in r²SCAN with a U was mostly too narrow, by up to 1.8 eV.", "r²SCAN+U can choose the wrong magnetic order, or give one to a crystal that really has none."], "structure": {"cell": {"a": 4.32, "c": 8.532}, "sites": [["Ca", "1a", 0, 0, 0], ["Mg", "1c", 0.5, 0.5, 0], ["Mg", "1d", 0.5, 0.5, 0.5], ["Mg", "4i", 0, 0.5, 0.2575], ["Ni", "1b", 0, 0, 0.5], ["O", "2e", 0, 0.5, 0.5], ["O", "2f", 0, 0.5, 0], ["O", "2g", 0, 0, 0.2642], ["O", "2h", 0.5, 0.5, 0.2513]], "relaxed_in": "r²SCAN+U (U = 2.4 eV on Ni)", "starting_structure": "a calculated one from the Materials Project"}, "values": {"filled_shells": {"Ni 3d": {"electrons_per_atom": 8.2, "centre_eV": -2.51, "lower_mark_eV": -4.9, "upper_mark_eV": -0.7}, "O 2p": {"electrons_per_atom": 5.5, "centre_eV": -2.46, "lower_mark_eV": -4.5, "upper_mark_eV": -1.0}}, "shares_within_0.3_eV_of_the_valence_band_top_percent": {"O 2p": 67, "Ni 3d": 28, "Ca 3d": 1, "the rest": 4}, "shares_within_0.3_eV_of_the_conduction_band_bottom_percent": {"Ni 3d": 84, "O 2p": 11, "the rest": 5}, "shares_of_the_highest_filled_state_percent": {"O 2p": 69, "Ni 3d": 26, "Ca 3d": 1, "the rest": 4}, "shares_of_the_lowest_empty_state_percent": {"Ni 3d": 83, "O 2p": 9, "the rest": 8}}, "ground_state": {"method": "r²SCAN+U", "program": "our DFT code", "energy_above_hull_meV_per_atom": 79, "magnetic_order": "antiferromagnetic"}, "run_times": {"this_property": ["Our DFT code, r²SCAN+U single point with density of states, 2 runs (32 atoms, 5×5×5 k-mesh, 10×10×10 k-mesh for the density of states, spin-polarised): 69 s each on 16 vCPUs (AMD EPYC).", "Of these, the runs added for the analysis of the shells (methods run: r²SCAN+U) used 18 vCPU-minutes.", "Of these, the runs added for the analysis of the band edges (methods run: r²SCAN+U) used 18 vCPU-minutes.", "A calculation may also rest on runs that weren't added for it."]}}